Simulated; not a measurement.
{"formula": "Cu2FeF6", "space_group": "P2_1/c", "property": "magnetic ground state among collinear orders", "method": {"name": "r²SCAN+U (U = 2.5 eV on Fe)", "program": "dft", "known_error": "On oxides and halides with a U in our tests, it told rightly whether a magnet has a net moment or is an antiferromagnet in 158 of 184, missed measured ordered moments by 0.3 μB on average, and gave an order to 10 of 11 that really have none. Its competing phases and elements may have used any of our builds. Put on one zero, their energies agreed within 0.13 meV per atom in nine of ten, but about one magnetic run in fifty ended in another state."}, "notes": ["The moments are spins alone, and a site's is that within a sphere whose radius is about 0.4 of its atom's shortest bond.", "A label such as F3 counts that element's sites, in the structure's order.", "With a U, an order of the d orbitals can distort a crystal far more than it really does."], "caution": "Some of these results are doubtful; see the notes after them.", "structure": {"cell": {"a": 5.726, "b": 4.566, "c": 10.133, "beta": 123.42}, "sites": [["Cu", "4e", 0.3225, 0.0026, 0.8209], ["Fe", "2a", 0, 0, 0], ["F", "4e", 0.0245, 0.7425, 0.1657], ["F", "4e", 0.318, 0.2483, 0.1711], ["F", "4e", 0.3373, 0.6898, 0.4992]], "relaxed_in": "r²SCAN+U (U = 2.5 eV on Fe)", "starting_structure": "a calculated one from the Alexandria database"}, "values": {"magnetic_order": "antiferromagnetic", "kind_of_order_is_decided_in_this_method": false, "net_moment_μB_per_formula_unit": 0.0, "site_moments_μB": {"Cu": [0.71, -0.71], "Fe": [3.6, -3.6], "F3": [0.11, -0.11, 0.03, -0.03], "F2": [0.09, -0.09], "F1": [0.09, -0.09]}, "list_of_orders": [{"order": "parallel spins", "energy_meV_per_magnetic_atom": 0}, {"order": "the ground state's order (spins opposed in half of the Cu–Cu pairs at 3.03 Å, 1/4 of the Cu–Fe pairs at 3.24 Å, none at 3.55 Å and none of the Cu–Cu pairs at 4.54 Å)", "energy_meV_per_magnetic_atom": 1.2}, {"order": "spins opposed in none of the Cu–Cu pairs at 3.03 Å, none of the Cu–Fe pairs at 3.24 Å, half at 3.55 Å and all of the Cu–Cu pairs at 4.54 Å", "energy_meV_per_magnetic_atom": 3.0}, {"order": "spins opposed in all of the Cu–Cu pairs at 3.03 Å, half of the Cu–Fe pairs at 3.24 Å, half at 3.55 Å and none of the Cu–Cu pairs at 4.54 Å", "energy_meV_per_magnetic_atom": 15.4}, {"order": "Cu opposed to Fe (spins opposed in none of the Cu–Cu pairs at 3.03 Å, all of the Cu–Fe pairs at 3.24 Å, all at 3.55 Å and none of the Cu–Cu pairs at 4.54 Å)", "energy_meV_per_magnetic_atom": 24}]}, "ground_state": {"method": "r²SCAN+U", "program": "dft", "energy_above_hull_meV_per_atom": 60}, "notes_on_the_results": {"notes": ["By their coarse meshes of k-points, the list's energies can be several meV off.", "The crystal's relaxation began in space group Pnnm with 18 atoms in the primitive cell, and didn't keep that symmetry.", "The magnetic order is undecided, since the lowest states are too close to rank with confidence. One of them has a net moment of 6.0 μB per formula unit, and the values are for another. Spins are opposed in half of the Cu–Cu pairs at 3.03 Å and in half of the Cu–Fe pairs at 3.22 Å.", "This is the lowest state found from 15 collinear starts. The list's distances and energies, per Cu or Fe atom, are from rougher runs with fewer k-points, on the structure to which parallel spins first relaxed. With the two compared states relaxed and with the full k-points, this state lies 0.6 meV per Cu or Fe atom below parallel spins. The gap depends on the order: in r²SCAN+U and on the same k-points, another state, with a net moment of 6.0 μB per formula unit, has a gap that is 0.07 eV narrower. The list leaves out further states, from +4.8 up. In the list, the states at +15.4 and +24 are metals.", "Parallel spins gain 2.0 meV per Cu or Fe atom by a distortion that changes the crystal's symmetry, to which an opposed order led, and the comparison allows for that.", "The electrons with a U may settle in several states, and this is the lowest that a search found in this cell. The orbitals with a U have less symmetry than the starting structure, and the atoms were free to follow.", "The crystal has moments on Cu, which has no U, and in our tests on such compounds the gap in r²SCAN+U was typically a third of HSE06's."]}}